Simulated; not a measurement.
{"formula": "Rb3NaCe3Se8", "space_group": "R-3m", "property": "orbital make-up of the electronic states", "method": {"name": "r²SCAN+rVV10, with Löwdin's projections of the states", "program": "our DFT code", "known_error": "In our tests on 61 crystals, our DFT code and VASP agreed within 0.05 eV on a centre and 1 point on a share nine times in ten, but another choice of orbitals often changes a share by 10 to 60% of itself, and typically moves a centre by 0.1 eV, or by 0.3 for an early metal's d and 0.7 for a metal's p."}, "notes": ["Our DFT code projects the states on free atoms' orbitals, made orthogonal by Löwdin's method, and our own script averages over energy, so counts and shares are approximate.", "A shell's centre is the mean energy of the middle 80% of its filled states, over all its element's atoms, and its marks are the means around their 10% and 90% points. Its count includes its share of the bonds, so a formally empty shell has one too.", "Energies are from the valence-band top, and states are counted down to −12 eV, or −17 for Rb 4p, Ce 5d and Se 4p. A shell may have gaps between its marks, so its centre is a mean and needn't be a level. Weight in a distant band can pull a mark far out, and the centre too.", "The shares of the highest filled and the lowest empty state are means over any states that are degenerate with them. Those within 0.3 eV can differ, since a flatter band nearby can outweigh that state.", "The rest of the states lies in shells that aren't named, such as most elements' outer s, or in no orbital, as between the atoms. Most metals' empty p shells aren't projected on, so their neighbours' counts and shares take in part of that weight.", "The d shell of Ce is wide enough to take in part of the neighbours' states, so its weight in the filled states can be too high.", "These states are calculated without spin–orbit coupling, which would split Ce 4f, Rb 4p and Se 4p.", "The remaining notes are on the crystal's structure and ground state.", "r²SCAN leaves the 4f electron of trivalent Ce at the Fermi level, which can make an insulator a metal. A partly filled 4f shell has several states in r²SCAN, and a calculation can end in one that is up to 0.1 eV per atom above the lowest."], "caution": "The crystal's structure or ground state is in some doubt; see the notes after the results.", "values": {"filled_shells": {"Rb 4p": {"electrons_per_atom": 6.0, "centre_eV": -10.58, "lower_mark_eV": -11.0, "upper_mark_eV": -10.4}, "Ce 5d": {"electrons_per_atom": 2.1, "centre_eV": null, "lower_mark_eV": null, "upper_mark_eV": -1.1}, "Ce 4f": {"electrons_per_atom": 1.0, "centre_eV": -0.77, "lower_mark_eV": -1.6, "upper_mark_eV": -0.2}, "Se 4p": {"electrons_per_atom": 4.7, "centre_eV": -1.4, "lower_mark_eV": -2.5, "upper_mark_eV": -0.4}}, "shares_within_0.3_eV_of_the_valence_band_top_percent": {"Se 4p": 86, "Ce 4f": 10, "Ce 5d": 3, "the rest": 1}, "shares_within_0.3_eV_of_the_conduction_band_bottom_percent": {"Ce 4f": 97, "Se 4p": 2, "Ce 5d": 1}, "shares_of_the_highest_filled_state_percent": {"Se 4p": 84, "Ce 4f": 15, "the rest": 1}, "shares_of_the_lowest_empty_state_percent": {"Ce 4f": 99}}, "structure": {"cell": {"a": 8.516, "c": 23.52}, "sites": [["Rb", "9d", 0.5, 0, 0.5], ["Na", "3a", 0, 0, 0], ["Ce", "9e", 0.5, 0, 0], ["Se", "6c", 0, 0, 0.2664], ["Se", "18h", 0.1563, 0.8437, 0.6018]], "relaxed_in": "r²SCAN+rVV10", "starting_structure": "a calculated one from the Alexandria database"}, "ground_state": {"method": "r²SCAN+rVV10", "program": "our DFT code", "energy_above_hull_meV_per_atom": 73, "magnetic_order": "none"}, "notes_on_the_results": {"notes": ["Part of Ce 5d lies far down, among the s bands, which pull its lower mark down to −11.0 eV, and can pull its centre too, which comes out at −2.79 eV, so neither is given as a value.", "The highest energy at which Rb 4p holds most of the states is −10.26 eV, and the next band begins 7.20 eV above that.", "The remaining notes are on the crystal's structure and ground state.", "At its size, the gap in r²SCAN+rVV10 is typically 20 to 40% too narrow, by our tests, and can be under half the real one.", "Its Ce comes out tetravalent, with no moment, which is doubtful in a compound without N, O, F or Cl: in our tests Ce was trivalent in all 30 such compounds that had a gap and a measured structure, though most of their formulas ask for that. So the real crystal, if it exists, may have moments on Ce, and then a narrower gap or none, whatever the method's usual error."]}, "run_times": {"this_property": ["Our DFT code, r²SCAN+rVV10 single point with density of states (15 atoms, 4×4×4 k-mesh, 8×8×8 k-mesh for the density of states): 1.8 min on 16 vCPUs (Intel Xeon)."]}}